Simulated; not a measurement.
{"formula": "Y2MoO3(SeO3)3", "space_group": "P-1", "property": "point defect", "of": {"defect": "V on Mo's site"}, "method": {"name": "DD-RSH-CAM supercell at one k-point, with the atoms held where r²SCAN left them after a search in PBEsol, and corrected for its size", "program": "VASP 6.6.1, with our DFT code for the band gap and the permittivities, and pydefect 0.10.1 for the correction", "known_error": "Only four levels of V to Ni in semiconductors were checked, which were 0.5 eV from measured ones on average and up to 1.2."}, "notes": ["Charges from +3 to −1 were calculated, in a supercell of 108 atoms whose images lie 9.9 Å apart. There, at one mean-value k-point, away from Γ, VASP relaxed 23 defect structures with PBEsol, and then, with r²SCAN, the best at each charge that the defect held. A relaxation stops, often at its first step in the second functional, once it is predicted to gain under 4 meV more in the first or 8 meV in the second, and that gain is counted. One that runs out of steps may have up to 50 meV left. The size correction (after Kumagai and Oba) uses a static permittivity of 9.2 to 13.0 by axis.", "VASP then ran DD-RSH-CAM on five of the defect's structures and on the perfect cell, with the atoms held. Those are the states that were stable in r²SCAN or might become so, with any other spin that lay lowest in PBEsol but that neither of the two could hold, and the hybrid hasn't tested any other charge. The valence-band top is the perfect cell's highest level, moved by r²SCAN's step from its k-point to the true top, and the gap of 5.4 eV is DD-RSH-CAM's by our DFT code. DD-RSH-CAM's share of exact exchange falls from 100% at short range to 25% at long range, which is the inverse of the crystal's electronic permittivity, and is half way between at 0.3 Å. Where a band edge is made of d levels whose shell isn't full, DD-RSH-CAM's gap can be far too wide: by 1 to 3 eV in the monoxides from MnO to NiO (Liu et al., 2020, J. Phys.: Condens. Matter 32, 015502). In our tests it is 0.7 eV too wide in TiO₂, whose shell is empty, and in LiCoO₂, whose cobalt has no moment, it is 6.5 eV where HSE06 gives 4.2.", "Where V has a partly filled d or f shell, its levels are less sure, since its structures and spins come from semilocal functionals, and a hybrid too can misplace such a shell.", "Only the nearest neighbours are listed, so longer bonds may be left out.", "The remaining notes are on the crystal's structure and ground state.", "In a wide-gap oxide of Ti, V, Nb, Ta, Mo or W, the gap in r²SCAN is typically 0 to 15% below the measured edge of absorption, by our tests."], "caution": "Some of these results are doubtful; see the notes after them.", "values": {"host_band_gap_eV": 5.37, "stable_charges": null, "transition_levels": [{"charges": "+2/0", "above_valence_band_eV": null, "below_conduction_band_eV": null}, {"charges": "0/-1", "above_valence_band_eV": 2.26, "below_conduction_band_eV": 3.11}]}, "structure": {"cell": {"a": 6.513, "b": 7.086, "c": 10.783, "alpha": 84.84, "beta": 73.19, "gamma": 86.46}, "sites": [["Y", "2i", 0.2027, 0.1825, 0.1686], ["Y", "2i", 0.2676, 0.3608, 0.4909], ["Mo", "2i", 0.2782, 0.1077, 0.7946], ["Se", "2i", 0.2026, 0.6604, 0.2167], ["Se", "2i", 0.2123, 0.8599, 0.5064], ["Se", "2i", 0.3424, 0.6368, 0.8578], ["O", "2i", 0.0402, 0.1916, 0.393], ["O", "2i", 0.0593, 0.8723, 0.1959], ["O", "2i", 0.0816, 0.6001, 0.3816], ["O", "2i", 0.1, 0.4996, 0.149], ["O", "2i", 0.1775, 0.8287, 0.8208], ["O", "2i", 0.2133, 0.1665, 0.9549], ["O", "2i", 0.2817, 0.0381, 0.5831], ["O", "2i", 0.3062, 0.3255, 0.7011], ["O", "2i", 0.3585, 0.662, 0.5403], ["O", "2i", 0.4269, 0.3453, 0.2706], ["O", "2i", 0.4499, 0.7282, 0.9617], ["O", "2i", 0.4533, 0.9752, 0.2323]], "relaxed_in": "r²SCAN", "starting_structure": "a measured one from the Crystallography Open Database"}, "ground_state": {"method": "r²SCAN", "program": "our DFT code", "energy_above_hull_meV_per_atom": 0, "magnetic_order": "none"}, "notes_on_the_results": {"notes": ["As the Fermi level rises through the gap, the defect's charge seems to go from +2 to 0, then −1. (+2/0) isn't settled: at a charge of +1, a further electron may well be held like the one before it, but this method can't show by how much. Whatever that state's energy, the charges +2 and 0 cross 1.10 eV above the valence-band top and 4.27 eV below the conduction-band bottom. The charge of 0 may not be stable at all, since the state at a charge of +1 may lie lower. (0/−1) lies 2.26 eV above the valence-band top and 3.11 eV below the conduction-band bottom.", "Counting from the valence-band top, the study from r²SCAN's energies, in HSE06's gap of 4.2 eV, has (+2/0) unsettled at 0.32 eV; (0/−1) at 1.27 eV. That puts (0/−1) 2.92 eV below HSE06's conduction-band bottom. That study's energy at a charge of 0 isn't plain r²SCAN's, whose self-interaction tends to spread a carrier. The trapped hole's energy is taken from its orbital, as calculated in the same structure without that carrier.", "At a charge of −1, it has 4 O at 1.69 to 2.09 Å, where Mo had 4 O at 1.74 to 2.09 Å. At a charge of 0, with one unpaired electron and 89% of the atoms' spin on two O and one V, it has 4 O at 1.65 to 1.98 Å, where Mo had 4 O at 1.74 to 2.09 Å. At a charge of +2, with one unpaired electron and 86% of the atoms' spin on two O, it has 4 O at 1.64 to 1.96 Å, where Mo had 4 O at 1.74 to 2.09 Å (of which 1 O is now 2.03 Å away), and lies 0.7 Å off the site, and one O atom has moved 1.0 Å off its site, and two O have formed a bond of 1.33 Å.", "At a charge of 0, DD-RSH-CAM leaves a force of 2.2 eV/Å, net of any in the perfect cell, on an atom, so that state might gain up to some tenths of an eV by relaxing. With self-interaction taken out, the study in r²SCAN traps a hole 1.27 eV from the valence-band top, at a charge of 0. Methods can differ by half an eV or more on such a carrier, even on one structure.", "These further numbers aren't settled. A state at a charge of +3 isn't counted, since a carrier is held only weakly or loosely, and a distortion that wasn't calculated might trap it. If it is counted, then by DD-RSH-CAM's own states, at +3, +2, 0 and −1, the uncounted state at a charge of +3 misses being stable by 0.70 eV. The energy of so spread a hole depends on the cell. At its one k-point, the perfect crystal's highest filled level lies 0.08 eV below the valence-band top, and the hole gains up to 0.39 eV by exchange with itself."]}, "run_times": {"this_property": ["Our DFT code, r²SCAN DFPT permittivity and Born charges with their ground state (36 atoms, 24 k-points, further k-points of its own for the field's response): 55 s on 16 vCPUs (Intel Xeon).", "Our DFT code, RPA@r²SCAN dielectric matrix at one q-point with its ground state (36 atoms, 2 k-points, 1,978 empty bands, 150 eV screening cutoff): 2.6 min on 16 vCPUs (Intel Xeon).", "Our DFT code, DD-RSH-CAM single point (36 atoms, 12 k-points): 5.1 min on 16 vCPUs (Intel Xeon).", "Our DFT code, DD-RSH-CAM's screened stand-in single point with band energies (36 atoms, 12 k-points, bands at 3 k-points): 7.6 min on 16 vCPUs (Intel Xeon).", "Our DFT code, r²SCAN single point (36 atoms, 24 k-points): 10 s on 16 vCPUs (AMD EPYC).", "Our DFT code, HSE06 single point with band energies (36 atoms, 12 k-points, bands at 3 k-points): 4.8 min on 16 vCPUs (AMD EPYC).", "Our DFT code, r²SCAN single point with band energies (36 atoms, 48 k-points, bands at 4 k-points): 17 s on 16 vCPUs (AMD EPYC).", "Our DFT code, r²SCAN DFPT Γ-point phonons, permittivity and Born charges with their ground state (36 atoms, 24 k-points, further k-points of its own for the field's response): 2.1 min on 16 vCPUs (AMD EPYC).", "pydefect, finite-size charge corrections, 39 runs: 2 to 5 s each on 4 vCPUs, summing to 1.8 min.", "Its runs, timed or not, include those on the perfect crystal, and the semilocal search for the defect's structures."]}}